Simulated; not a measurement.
{"reaction": "[Al(vinyl)Cl2]2 → 2 Al(vinyl)Cl2", "what": "Splitting the dimer of dichloro(vinyl)aluminium, in the gas", "ligands": {"vinyl": "vinyl"}, "about": "Each species is calculated as one uncharged molecule in vacuum, in its lowest form found, whatever its form in a real solid, liquid or vapour. Molecules are chosen to fill series, and some have never been made.", "series": ["Splitting the dimer of M(vinyl)Cl2, in the gas", "Splitting the dimer of AlCl2Z, in the gas", "Splitting the dimer of Al(vinyl)Z2, in the gas"], "method": {"program": "The DFT code, in Gaussian basis sets, with all electrons and scalar relativity (X2C).", "structures": "Shapes, conformers and spins were searched with the learned potential OrbMol-v2. The lowest few of each spin were then relaxed in PBE0-D3(BJ), which also gave the harmonic vibrations. That used x2c-TZVPPall on C and H, and the energies' basis on other atoms.", "energies": "Single points on those structures, each with a search for lower electronic states, in x2c-TZVPPall (quadruple zeta from K on) with added diffuse functions, and with no counterpoise correction. Open shells are unrestricted, and so is a singlet where that lowers it. Each species has the spin that is lowest in ωB97M-V, which is the main method. ωB97M(2) is a double hybrid.", "CCSD(T)": "On restricted Hartree–Fock orbitals, in x2c-TZVPPall, plus MP2's change on going to x2c-QZVPPall with added diffuse functions. Hf to Hg instead have cc-pwCVTZ-PP and cc-pwCVQZ-PP, with core potentials. The valence is correlated, with any shells just under it, and the rest is frozen. It isn't extrapolated to a complete basis.", "thermal_terms": "An ideal gas at 1 bar, of rigid rotors with PBE0-D3(BJ)'s unscaled harmonic vibrations. The entropy of modes under about 100 cm⁻¹ is damped by Grimme's formula. Only one conformer counts, so entropies and free energies of floppy molecules are rough. All the methods share these terms, and the spin–orbit shift.", "charges_and_bond_orders": "Intrinsic charges and spin populations come from the DFT code's own form of intrinsic atomic orbitals, and bond orders are Wiberg–Mayer indices in similar orbitals.", "spin_orbit_coupling": "Only degenerate radicals' first-order lowering is counted, from their PBE0 orbitals, or for a free atom from the DFT code's built-in PBE atom."}, "check_against_measurements": "This reaction counts as unchecked, as the check had too few cases like it. On 20 measured enthalpies of splitting dimers (halides of Li, Na, K, Al, Ga, In, Sn and Fe, and Al2Me6), ωB97M-V is off by a mean of 5 kJ/mol (3.1%), and passes the marks that were set beforehand.", "check_of_the_search": "Of 139 random reactions that were searched again, with 2.5 times the effort and other random starts, 0 of 263 species and 2 of 32 saddles came out over 4 kJ/mol lower. The largest fall in a barrier was 41 kJ/mol (13%). The reaction enthalpies moved by a mean of 0.1 kJ/mol (0.04%). That leaves out 1 whose repeat hadn't ended.", "products_less_reactants": {"enthalpy_at_298_K_kJ_per_mol": {"ωB97M-V": 120.5, "PBE0-D3(BJ)": 125.4, "r²SCAN-D4": 121.3, "ωB97M(2)": 118.0, "CCSD(T)": 118.6}, "agreement": "The 5 values agree on its sign. They span 7 kJ/mol, or 6% of ωB97M-V's.", "its_parts_kJ_per_mol": {"ωB97M-V electronic energy": 125.1, "spin–orbit shift": 0.0, "PBE0-D3(BJ) zero-point energy": -3.0, "heating to 298 K": -1.6}, "PBE0-D3(BJ)_entropy_at_298_K_J_per_mol_K": 188, "ωB97M-V_Gibbs_energy_at_1_bar_kJ_per_mol": {"298 K": 64, "500 K": 24, "700 K": -16}, "D3(BJ)_dispersion's_part_of_PBE0's_value_kJ_per_mol": 19.4}, "ceilings_on_the_rate": {"method": "A rough ceiling, as no path was searched: the equilibrium constant, times the rate at which the two products would rejoin if every collision of hard spheres 5 Å across did so, and at most kT/h. A barrier to rejoining, a change of spin or the need to line up makes the real rate lower, perhaps by powers of ten. It's the forward rate alone, in the high-pressure limit, so a small molecule at a reactor's pressure can be far slower, and a surface far faster. The rates aren't checked against measurements, and an error of 10 kJ/mol changes one 8-fold at 300 °C. The methods share their entropies, whose error can be tenfold too, and isn't in the spread.", "200 °C": {"log10_of_the_rate_per_s": {"ωB97M-V": 6.2, "PBE0-D3(BJ)": 5.6, "r²SCAN-D4": 6.1, "ωB97M(2)": 6.4, "CCSD(T)": 6.4}, "spread_across_methods_in_powers_of_ten": 0.8, "in_ωB97M-V": {"set_by": "the products' parting", "ΔH_kJ_per_mol": 118, "log10_of_the_prefactor_of_exp(−ΔH/RT)_per_s": 19.1}}, "300 °C": {"log10_of_the_rate_per_s": {"ωB97M-V": 8.5, "PBE0-D3(BJ)": 8.1, "r²SCAN-D4": 8.4, "ωB97M(2)": 8.7, "CCSD(T)": 8.7}, "spread_across_methods_in_powers_of_ten": 0.7, "in_ωB97M-V": {"set_by": "the products' parting", "ΔH_kJ_per_mol": 116, "log10_of_the_prefactor_of_exp(−ΔH/RT)_per_s": 19.1}}, "400 °C": {"log10_of_the_rate_per_s": {"ωB97M-V": 10.1, "PBE0-D3(BJ)": 9.8, "r²SCAN-D4": 10.1, "ωB97M(2)": 10.3, "CCSD(T)": 10.3}, "spread_across_methods_in_powers_of_ten": 0.6, "in_ωB97M-V": {"set_by": "the products' parting", "ΔH_kJ_per_mol": 114, "log10_of_the_prefactor_of_exp(−ΔH/RT)_per_s": 19.0}}}, "species": [{"species": "[Al(vinyl)Cl2]2", "name": "dichloro(vinyl)aluminium dimer", "formula": "C4H6Al2Cl4", "spin": "singlet", "starts_relaxed": {"by the learned potential": 64, "by DFT, until clearly higher": 7}, "in_PBE0-D3(BJ)": {"bonds_to_the_centre": [{"ligand": "vinyl", "count": 2, "distances_Å": {"Al–C": 1.918}, "bond_order": 0.82, "relaxed_force_constant_N_per_m": 266, "ligand's_intrinsic_charge_e": -0.33}, {"ligand": "Cl", "count": 2, "distances_Å": {"Al–Cl": 2.096}, "bond_order": 0.92, "relaxed_force_constant_N_per_m": 250, "ligand's_intrinsic_charge_e": -0.38}, {"ligand": "Cl", "count": 2, "binds": "bridging", "distances_Å": {"Al–Cl": [2.283, 2.284]}, "sum_of_those_bonds'_orders": 1.09, "ligand's_intrinsic_charge_e": -0.25}], "angles_degrees": {"C–Al–Cl": [112, 121], "Cl–Al–Cl": [91, 108]}, "distance_between_the_centres_Å": 3.212, "bond_order_between_the_centres": 0.04, "centre's_charge_e": {"intrinsic": 0.96, "Bader": 2.38}, "dipole_moment_D": 0.03, "highest_filled_level_eV": -8.26, "orbital_gap_eV": 7.04, "zero_point_energy_kJ_per_mol": 241.6, "entropy_at_298_K_J_per_mol_K": 518, "strongest_harmonic_infrared_bands_[cm⁻¹,km/mol]": [[358, 213], [499, 444], [693, 191], [1022, 58], [1444, 47]], "atoms_Å": "Al 0.000 0.000 0.000; C 1.463 0.482 -2.392; C 0.425 0.874 -1.654; H 2.106 -0.341 -2.090; H 1.724 0.961 -3.333; H -0.171 1.706 -2.025; Cl 1.144 -1.604 0.714; Cl -0.280 1.492 1.706; Al -2.488 0.920 1.812; C -3.992 0.450 4.181; C -2.934 0.061 3.468; H -4.266 -0.022 5.122; H -4.637 1.261 3.857; H -2.338 -0.761 3.861; Cl -3.616 2.524 1.073; Cl -2.204 -0.583 0.117"}}, {"species": "Al(vinyl)Cl2", "name": "dichloro(vinyl)aluminium", "formula": "C2H3AlCl2", "spin": "singlet", "starts_relaxed": {"by the learned potential": 32, "by DFT, until clearly higher": 3}, "in_PBE0-D3(BJ)": {"bonds_to_the_centre": [{"ligand": "vinyl", "count": 1, "distances_Å": {"Al–C": 1.916}, "bond_order": 0.83, "relaxed_force_constant_N_per_m": 267, "ligand's_intrinsic_charge_e": -0.32}, {"ligand": "Cl", "count": 2, "distances_Å": {"Al–Cl": 2.085}, "bond_order": 0.96, "relaxed_force_constant_N_per_m": 264, "ligand's_intrinsic_charge_e": -0.36}], "angles_degrees": {"C–Al–Cl": [120, 122], "Cl–Al–Cl": [118]}, "centre's_charge_e": {"intrinsic": 1.05, "Bader": 2.35}, "dipole_moment_D": 2.2, "highest_filled_level_eV": -8.55, "orbital_gap_eV": 6.89, "zero_point_energy_kJ_per_mol": 119.3, "entropy_at_298_K_J_per_mol_K": 353, "strongest_harmonic_infrared_bands_[cm⁻¹,km/mol]": [[468, 42], [601, 186], [698, 114], [1030, 28], [1441, 27]], "atoms_Å": "Al 0.000 0.000 0.000; C 1.612 -1.308 -1.939; C 0.712 -0.342 -1.746; H 1.971 -1.931 -1.125; H 2.032 -1.523 -2.918; H 0.398 0.242 -2.609; Cl -1.407 1.497 0.358; Cl 0.635 -1.154 1.620"}}], "notes_on_the_results": {"remarks": ["The dimer is bridged by 2 Cl."]}, "run_times": ["search over shapes, conformers and spins, with the learned potential OrbMol-v2, 2 runs (8 to 16 atoms): 37 to 157 s each on 4 vCPUs (AMD EPYC).", "PBE0-D3(BJ) relaxations and vibrations, in the DFT code (16 atoms): 834 s on 8 vCPUs (AMD EPYC).", "single points in four functionals, with PBE0's charges and bond orders, in the DFT code (16 atoms): 143 s on 8 vCPUs (Intel Xeon).", "PBE0-D3(BJ) relaxations and vibrations, in the DFT code (8 atoms): 186 s on 4 vCPUs (AMD EPYC).", "single points in four functionals, with PBE0's charges and bond orders, in the DFT code (8 atoms): 65 s on 4 vCPUs (AMD EPYC).", "CCSD(T) in a triple-zeta basis, and MP2 in a quadruple-zeta one, in the DFT code (16 atoms): 292 s on 32 vCPUs (AMD EPYC).", "CCSD(T) in a triple-zeta basis, and MP2 in a quadruple-zeta one, in the DFT code (8 atoms): 32 s on 8 vCPUs (AMD EPYC)."]}